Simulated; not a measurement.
{"property": "XPS core-level shifts at a defect", "host": "rutile SnO₂", "formula": "SnO2", "space_group": "P4_2/mnm", "defect": "a vacancy of O next to a vacancy of O", "symbol": "v_O–v_O(+2)", "charge": 2, "series": ["Core-level shifts of the host's atoms around native defects in rutile SnO₂"], "method": "Every value is calculated by DFT, and not measured, in the plane-wave PAW program VASP 6.6.1. The cell has 120 sites, on a lattice from r²SCAN in our DFT code, with one mean-value k-point, a cutoff of 410 eV and the PAW files O and Sn_d. The start is the lowest state of this charge in an earlier search of many sites, shapes and spins, in r²SCAN and HSE06. Its relaxation is in the meta-GGA r²SCAN, as a closed shell. That state's bonds, charges and core levels are used to choose at most three atoms, within 5.5 Å of the defect. On that structure, r²SCAN, the screened hybrid HSE06 and the GGA PBEsol give each one's binding energy as the difference of two total energies (ΔSCF), without and with a whole core hole. Its electron leaves the cell, the valence electrons relax, and the atoms and the other core electrons are held. The hole has no spin, and there is no spin–orbit coupling. Such an energy holds a constant of the PAW file, so only its shift is given, from a reference in the same supercell. Our own code aligns each cell with the perfect one by its far atoms' core levels, and takes out the potential of a charged defect's images, as Kumagai and Oba's point charges (Phys. Rev. B 89, 195205) in the crystal's calculated static permittivity. Bader charges are from critic2, with the smooth valence density summed in the whole density's basins, so they can differ from all-electron ones. The warm-ups start from neutral atoms' density, which in a charged cell draws a harmless warning from VASP's mixer (BRMIX).", "definitions": "A positive shift is to a higher binding energy. It's that between two peaks of one sample, with one Fermi level, in the limit of few defects. A defect that moves the Fermi level also moves all the peaks together, which isn't counted. A charged defect's own potential is counted, with no screening by free carriers or by a nearby defect of the other sign. The initial-state part is from the Kohn–Sham core level in the ground state, and the screening part is the rest, which is negative where the electrons screen the hole better than at the reference. The final state is the one that an SCF with a closed shell reached, and there are no satellites, widths or intensities. Few atoms lie beside a dilute defect, so a shift doesn't show that its peak could be seen. A small v is a vacancy.", "lab_check": "This method missed its lab check, whose mark was a mean miss of 25%. On 36 shifts of a host's atom with one or two known bonds changed, r²SCAN's mean miss was 0.63 eV, or 56% of the measured shifts' mean size (59% in HSE06 and 52% in PBEsol). Of the 34 that were measured at 0.3 eV or more, it gave 33 the right sign and 1 almost no shift, but it gave the smaller shift of Si–H in silicon the wrong sign. All are lines of O, C, Si, Ge or As, so no metal's line was checked, and none was measured at a lone defect in a bulk crystal. They are of the same bond at a surface, at an interface or in a film, where its strain, screening and charge differ. Our shift was too large in 13 of the 14 where our defect was charged (mostly O–H), and too small in 15 of the 22 where it was neutral. On 6 shifts between two forms of a guest, mostly in heavily doped or implanted samples, r²SCAN's mean miss was 2.55 eV (89%), with every sign right. Most of that miss is from two shifts in SiO₂ between forms of opposite charge, which it made about 2.5 times too large.", "known_error": "In our tests in r²SCAN, a cell about twice as large moved 35 shifts at 16 charged defects by a mean 0.02 eV (1.5% of their mean size) and at most 0.08, and 12 shifts at 6 neutral ones by a mean 0.04 eV (6%) and at most 0.15, at a deep defect in silicon. A cutoff of 600 eV with harder PAW files for the light elements moved 20 shifts by a mean 0.01 eV (0.7%). Like atoms' core levels in the perfect cells differ by up to 0.04 eV, and mostly by under 0.01, so a shift of under 0.1 eV means little. Searching 61 defects again, with three times the random moves, found a lower state at 7 of their 183 stable charges (4%).", "notes": ["Any electrons in the empty site are counted in its neighbours' Bader charges, and can be shared out unevenly among like atoms, so only their sum is reliable."], "lines": [{"line": "Sn 3d", "atom": "Sn2", "which": "the Sn whose bonds the defect changes most, or one of several such, which is on or near a site of its own, 2.1 Å from the nearest part of the defect", "neighbours_in_r²SCAN": "4 O at 2.05 to 2.06 Å", "Bader_charge_in_r²SCAN_e": 1.91, "against": "the line of Sn in the perfect crystal", "shift_eV": {"r²SCAN": 0.63, "HSE06": 0.66, "PBEsol": 0.64}, "agreement_between_methods": "The three methods agree on the sign. They span 0.03 eV, or 5% of their mean size.", "parts_in_r²SCAN_eV": {"initial_state": 1.2, "screening": -0.57}, "alignment_and_images_included_in_r²SCAN_eV": 0.53, "reference_sites_in_r²SCAN": [{"neighbours": "6 O at 2.06 to 2.07 Å", "Bader_charge_e": 2.58}]}, {"line": "O 1s", "atom": "O11", "which": "of the O at and around the defect, the one with the largest initial-state shift, which is on or near a site of its own, 2.8 Å from the nearest part of the defect", "neighbours_in_r²SCAN": "3 Sn at 2.04 to 2.09 Å", "Bader_charge_in_r²SCAN_e": -1.27, "against": "the line of O in the perfect crystal", "shift_eV": {"r²SCAN": 0.8, "HSE06": 0.82, "PBEsol": 0.77}, "agreement_between_methods": "The three methods agree on the sign. They span 0.05 eV, or 6% of their mean size.", "parts_in_r²SCAN_eV": {"initial_state": 0.94, "screening": -0.14}, "alignment_and_images_included_in_r²SCAN_eV": 0.49, "reference_sites_in_r²SCAN": [{"neighbours": "3 Sn at 2.06 to 2.07 Å", "Bader_charge_e": -1.29}]}], "structure_in_r²SCAN": {"shape": "A 3-fold site of O is empty. A 3-fold site of O is empty. The two empty sites are 2.61 Å apart.", "largest_force_eV_per_Å": 0.03, "triplet_above_the_closed_shell_at_this_structure_and_k_point_eV": 2.29, "nearest_and_most_shifted_atoms": {"columns": "atom, x, y and z (Å from the defect's middle), Bader charge (e), and initial-state shift (eV; O 1s and Sn 3d) from its own site in the perfect crystal, or for one of the defect's own atoms from its reference", "rows": ["Sn1 0.001 0.001 1.582 +1.91 +1.20", "Sn2 0.001 0.001 -1.582 +1.91 +1.20", "Sn3 2.559 2.559 0.000 +2.46 +1.08", "Sn4 -2.559 -2.559 0.000 +2.46 +1.08", "O5 -3.242 -1.424 1.544 -1.26 +0.93", "O6 3.243 1.424 -1.545 -1.26 +0.92", "O7 -3.243 -1.426 -1.545 -1.26 +0.93", "O8 3.244 1.425 1.545 -1.26 +0.92", "O9 1.421 3.249 -1.544 -1.27 +0.94", "O10 -1.421 -3.249 1.544 -1.27 +0.94", "O11 -1.421 -3.249 -1.544 -1.27 +0.94", "O12 1.421 3.249 1.544 -1.27 +0.94", "O13 -1.466 1.448 1.553 -1.26 +0.77", "O14 1.466 -1.448 -1.553 -1.26 +0.77", "O15 -1.465 1.449 -1.553 -1.26 +0.76", "O16 1.465 -1.449 1.553 -1.26 +0.76"]}, "primitive_cell_Å": ["0.0000 0.0000 3.2007", "4.7596 0.0000 0.0000", "0.0000 4.7596 0.0000"], "supercell_matrix": [[-2, 2, -1], [2, -1, -2], [-2, -2, 1]], "nearest_image_Å": 12.4}, "run_times": ["r²SCAN relaxation in VASP, with core levels and a triplet's single point (118 atoms): 721 s on 16 vCPUs (AMD EPYC).", "r²SCAN relaxation of the perfect cell in VASP, with core levels (120 atoms): 275 s on 16 vCPUs (AMD EPYC).", "r²SCAN single point in VASP, and its Bader charges in critic2, 2 runs (118 to 120 atoms): 169 to 492 s each on 16 vCPUs (AMD EPYC).", "r²SCAN single points without a core hole and with each, in VASP, from a semilocal warm-up, 3 runs (118 to 120 atoms): 358 to 394 s each on 16 vCPUs (AMD EPYC).", "HSE06 single point without a core hole, in VASP, from a semilocal warm-up, 2 runs (118 to 120 atoms): 693 to 930 s each on 16 vCPUs (AMD EPYC, Intel Xeon).", "HSE06 single point with a core hole, in VASP, from a semilocal warm-up, 4 runs (118 to 120 atoms): 442 to 1,626 s each on 16 vCPUs (AMD EPYC, Intel Xeon).", "PBEsol single points without a core hole and with each, in VASP, from a semilocal warm-up, 3 runs (118 to 120 atoms): 220 to 293 s each on 16 vCPUs (AMD EPYC).", "PBEsol single point without a core hole, in VASP, from a semilocal warm-up (120 atoms): 95 s on 16 vCPUs (Intel Xeon)."]}